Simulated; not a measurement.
{"material": "bilayer KC₂H₃O₃", "family": "bilayers of layered halides, oxides and other crystals", "design": {"layer": "KC2H3O3"}, "joint": "bilayer KC₂H₃O₃", "method": "Two layers in vacuum, at 0 K, with their atoms and lattice relaxed in r²SCAN+rVV10 (PAW, 500 eV, and 700 eV for the lattice). They are also pressed up to 1.2 Å closer and relaxed again, and the lower minimum is kept. Stiffnesses are those between the layers' centres of mass, with each plane of atoms free to move as a whole, and that for shear is the mean of two directions. The parted layers keep the joint's lattice. Where a crystal has two unlike gaps that alternate, only one is calculated. Band gaps are found on a k-mesh, where any spin–orbit shift is r²SCAN's, and any shift to HSE06 is interpolated from a mesh that may be coarser. Energies and forces have no spin–orbit coupling or dipole correction. No other stacking, magnetic order or charge-density wave is sought.", "check_against_measurements": {"summary": "The gap was compared with those of 43 bulk crystals (Crystallography Open Database), 36 of them with halogens outermost. On the 40 that gave a value it was 0.02 Å too wide on average, and 0.11 Å off in a change between two of them, against 1.0 Å for predicting none. Only three had gaps under 2 Å, which came out about 0.16 Å too narrow, and without them the error is 0.09 Å against 0.46. All but one had at most 8 atoms in a layer's cell, as only half of the list does. The comparison leaves out hydroxides, which are unchecked, and five layers with pnictogens outermost that had been compared earlier, one of which was 1.1 Å wider than its bulk crystal. The stiffnesses were compared with 13 crystals' each, nearly all from a bulk crystal's elastic constants or vibrations, which needn't be a bilayer's. A change in the shear stiffness was off by a factor of 2.3, against 2.7 for predicting none, and one in the normal stiffness by a factor of 2.6, which is no better than predicting none. Without that same pnictogen the factors are 1.5 and 1.9. The work of separation is unchecked.", "properties": {"gap between the layers": {"bar": "met", "least_change_taken_as_resolved": "0.35 Å"}}, "failed": {"normal stiffness": "an error in a change of 0.96 in the logarithm, against a bar of 0.25 and 0.88 for predicting no change"}}, "start": "The layers began as they lie in a library's structure of the crystal, in space group 2, which a learned potential had relaxed. Their gap began at 0.65 Å. Once relaxed, they were pressed 1.2 Å closer and relaxed again, which led to the same energy, within 0.002 J/m².", "spins": "The calculation has no spin polarisation.", "k_mesh": [15, 10], "values": {"normal_stiffness_GPa_per_nm": 36.3, "breathing_mode_per_cm": 32.6, "breathing_mode_share_of_rigid_motion": 0.94, "shear_stiffness_GPa_per_nm": 18.4, "shear_modes_per_cm": [19.0, 26.5], "gap_between_outermost_nuclei_angstrom": 0.422, "nearest_atoms": "H–H", "nearest_distance_angstrom": 2.16, "work_of_separation_J_per_m2": 0.21, "rigid_pull_angstrom_and_J_per_m2": [[-0.3605, 0.053], [-0.1805, 0.0106], [-0.0005, 0.0], [0.1795, 0.0069], [0.3595, 0.0227], [0.5395, 0.0424], [0.7195, 0.0629], [0.8995, 0.0826], [1.0795, 0.1006]], "one_layer_as_it_lies_in_the_joint": {"method": "HSE06 plus r²SCAN's spin–orbit shift", "band_gap_eV": 6.27}, "bilayer": {"method": "HSE06 plus r²SCAN's spin–orbit shift", "band_gap_eV": 6.25}}, "structure_before_relaxing": {"lattice_angstrom": [[3.8715, 0.0, 0.0], [-0.2478, 5.6974, 0.0], [0.0, 0.0, 34.56]], "symbols": ["K", "O", "C", "K", "O", "C", "O", "O", "C", "H", "O", "O", "C", "H", "H", "H", "H", "H", "K", "O", "C", "K", "O", "C", "O", "O", "C", "H", "O", "O", "C", "H", "H", "H", "H", "H"], "positions_angstrom": [[0.449, 3.334, 11.132], [2.54, 3.367, 13.202], [2.052, 0.656, 10.425], [3.511, 0.517, 13.583], [1.42, 0.483, 11.513], [1.908, 3.194, 14.29], [2.172, 5.133, 9.82], [2.37, 1.729, 9.857], [2.789, 5.211, 8.518], [3.11, 4.188, 8.285], [1.54, 4.414, 14.894], [1.59, 2.121, 14.858], [0.923, 4.337, 16.197], [0.602, 5.36, 16.43], [2.073, 5.558, 7.76], [0.035, 0.182, 8.526], [1.639, 3.99, 16.955], [0.054, 3.669, 16.189], [0.493, 5.259, 20.977], [2.585, 5.292, 23.047], [2.096, 2.582, 20.27], [3.555, 2.442, 23.428], [1.464, 2.409, 21.358], [1.952, 5.12, 24.135], [2.464, 1.361, 19.666], [2.414, 3.654, 19.702], [3.081, 1.439, 18.363], [3.402, 0.416, 18.13], [1.832, 0.642, 24.74], [1.634, 4.047, 24.703], [1.215, 0.565, 26.042], [0.894, 1.588, 26.275], [2.365, 1.786, 17.605], [0.079, 2.107, 18.371], [1.931, 0.218, 26.8], [0.098, 5.594, 26.034]], "layer": [0, 0, 0, 0, 0, 0, 0, 0, 0, 0, 0, 0, 0, 0, 0, 0, 0, 0, 1, 1, 1, 1, 1, 1, 1, 1, 1, 1, 1, 1, 1, 1, 1, 1, 1, 1]}, "structure": {"lattice_angstrom": [[3.6971, 0.0057, 0.0], [-0.2281, 5.4879, 0.0], [0.0, 0.0, 34.56]], "symbols": ["K", "O", "C", "K", "O", "C", "O", "O", "C", "H", "O", "O", "C", "H", "H", "H", "H", "H", "K", "O", "C", "K", "O", "C", "O", "O", "C", "H", "O", "O", "C", "H", "H", "H", "H", "H"], "positions_angstrom": [[0.672, 3.197, 11.359], [2.622, 3.169, 13.391], [2.229, 0.612, 10.636], [3.535, 0.461, 13.731], [1.591, 0.427, 11.702], [1.977, 3.032, 14.461], [2.4, 4.905, 10.039], [2.527, 1.679, 10.078], [3.029, 5.021, 8.761], [3.388, 4.023, 8.513], [1.582, 4.248, 15.003], [1.672, 1.986, 15.058], [0.944, 4.205, 16.284], [0.587, 5.219, 16.461], [2.31, 5.354, 8.01], [0.38, 0.242, 8.797], [1.65, 3.928, 17.069], [0.117, 3.497, 16.283], [0.297, 5.109, 20.829], [2.242, 5.143, 22.858], [1.855, 2.538, 20.1], [3.16, 2.373, 23.201], [1.21, 2.401, 21.17], [1.603, 4.958, 23.924], [2.25, 1.321, 19.557], [2.16, 3.584, 19.503], [2.888, 1.365, 18.277], [3.245, 0.351, 18.1], [1.432, 0.665, 24.521], [1.306, 3.891, 24.483], [0.803, 0.549, 25.799], [0.445, 1.547, 26.047], [2.183, 1.642, 17.491], [0.019, 2.067, 18.278], [1.522, 0.216, 26.55], [-0.245, 5.322, 25.763]], "layer": [0, 0, 0, 0, 0, 0, 0, 0, 0, 0, 0, 0, 0, 0, 0, 0, 0, 0, 1, 1, 1, 1, 1, 1, 1, 1, 1, 1, 1, 1, 1, 1, 1, 1, 1, 1]}, "run_times": ["r²SCAN+rVV10 relaxation of the lattice in the DFT code, 3 runs (36 atoms): 569 to 1,547 s each on 16 vCPUs (AMD EPYC, Intel Xeon).", "r²SCAN+rVV10 relaxation, 3 runs (18 to 36 atoms): 83 to 606 s each on 16 vCPUs (AMD EPYC, Intel Xeon).", "r²SCAN+rVV10 single points, 39 runs (36 atoms): 55 to 692 s each on 16 vCPUs (AMD EPYC, Intel Xeon).", "r²SCAN+rVV10 band edges, 4 runs (18 to 36 atoms): 9 to 121 s each on 16 vCPUs (AMD EPYC, Intel Xeon).", "r²SCAN spin–orbit band edges, 2 runs (18 to 36 atoms): 214 to 759 s each on 60 vCPUs (Intel Xeon).", "HSE06 band edges, 2 runs (18 to 36 atoms): 377 to 3,053 s each on 16 vCPUs (Intel Xeon)."]}